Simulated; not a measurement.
{"formula": "BaPtSn", "space_group": "C2/m", "property": "orbital make-up of the electronic states", "method": {"name": "r²SCAN, with Löwdin's projections of the states", "program": "our DFT code", "known_error": "In our tests on 61 crystals, our DFT code and VASP agreed within 0.05 eV on a centre and 1 point on a share nine times in ten, but another choice of orbitals often changes a share by 10 to 60% of itself, and typically moves a centre by 0.1 eV, or by 0.3 for an early metal's d and 0.7 for a metal's p."}, "notes": ["Our DFT code projects the states on free atoms' orbitals, made orthogonal by Löwdin's method, and our own script averages over energy, so counts and shares are approximate.", "A shell's centre is the mean energy of the middle 80% of its filled states, over all its element's atoms, and its marks are the means around their 10% and 90% points. Its count includes its share of the bonds, so a formally empty shell has one too.", "Energies are from the Fermi level, and states are counted down to −12 eV, or −17 for Ba 5p, Sn 5s and Sn 5p. A shell may have gaps between its marks, so its centre is a mean and needn't be a level. Weight in a distant band can pull a mark far out, and the centre too.", "Densities of states are of both spins, and are converged to about 5%, except beside narrow peaks and in dips. Those at the Fermi level are averaged over about 0.1 eV, so beside a steep edge they take in its tail.", "The rest of the states lies in shells that aren't named, such as most elements' outer s, or in no orbital, as between the atoms. Most metals' empty p shells aren't projected on, so their neighbours' counts and shares take in part of that weight.", "The empty d shell of Ba is projected on for the shares, and not for the counts.", "The d shell of Ba is wide enough to take in part of the neighbours' states, so its weight at the Fermi level can be too high.", "These states are calculated without spin–orbit coupling, which would split Ba 5p, Pt 5d and Sn 5p."], "structure": {"cell": {"a": 12.523, "b": 4.692, "c": 6.08, "beta": 99.7}, "sites": [["Ba", "4i", 0.1182, 0, 0.3278], ["Pt", "4i", 0.2044, 0, 0.8747], ["Sn", "4i", 0.3978, 0, 0.1662]], "relaxed_in": "r²SCAN", "starting_structure": "a calculated one from the Alexandria database"}, "values": {"filled_shells": {"Ba 5p": {"electrons_per_atom": 6.0, "centre_eV": -13.99, "lower_mark_eV": -14.2, "upper_mark_eV": -13.6}, "Pt 5d": {"electrons_per_atom": 9.2, "centre_eV": -3.23, "lower_mark_eV": -4.7, "upper_mark_eV": -2.0}, "Sn 5s": {"electrons_per_atom": 1.6, "centre_eV": -7.39, "lower_mark_eV": -8.8, "upper_mark_eV": -2.6}, "Sn 5p": {"electrons_per_atom": 3.2, "centre_eV": -2.53, "lower_mark_eV": -5.5, "upper_mark_eV": -0.5}}, "states_at_the_fermi_level_per_eV_per_atom": 0.44, "mean_states_per_eV_per_atom_in_ranges_from_the_fermi_level": {"−1.5 to 0 eV": 0.46, "−0.3 to 0 eV": 0.42, "0 to 0.3 eV": 0.43, "0 to 1.5 eV": 0.58}, "shares_at_the_fermi_level_percent": {"Sn 5p": 35, "Ba 5d": 29, "Pt 5d": 20, "Sn 5s": 4, "the rest": 13}, "states_at_the_fermi_level_per_eV_per_atom_of_its_element": {"Ba 5d": 0.38, "Pt 5d": 0.26, "Sn 5s": 0.051, "Sn 5p": 0.45}}, "ground_state": {"method": "r²SCAN", "program": "our DFT code", "energy_above_hull_meV_per_atom": 62, "magnetic_order": "none"}, "notes_on_the_results": {"notes": ["Within 1.5 eV of the Fermi level the density of states, per eV and atom and averaged over about 0.1 eV, is highest (0.93) at +1.40 eV. Within 1.5 eV of the Fermi level it is lowest (0.30) at −1.45 eV.", "The remaining notes are on the crystal's structure and ground state.", "The crystal lies 62 meV per atom above another structure of this formula, one built by analogy with a form of BaPtGe, in space group P2_13."]}, "run_times": {"this_property": ["Our DFT code, r²SCAN single point with density of states, 2 runs (6 atoms, 384 k-points, 2,475-point k-mesh for the density of states): 30 to 34 s each on 16 vCPUs (AMD EPYC).", "Of these, the runs added for the analysis of the shells (methods run: r²SCAN) used 8.0 vCPU-minutes.", "Of these, the runs added for the analysis of the Fermi level (methods run: r²SCAN) used 9.1 vCPU-minutes.", "A calculation may also rest on runs that weren't added for it."]}}